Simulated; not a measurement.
{"formula": "TiSi2O6", "space_group": "C2/c", "property": "surface energy and band edges", "of": {"face": "(1 0 0)", "termination": "half a plane of O, with Si at 0.54 Å, half a plane of O at 1.97 Å and O at 2.18 Å beneath it as cut"}, "method": {"name": "r²SCAN on a slab, with HSE06 for the band edges that are marked so", "program": "dft", "known_error": "In our tests on ten faces, ionisation energies were on average 0.4 eV off in HSE06 and 0.8 in r²SCAN, and up to 1.1 and 1.7 too low (MgO), and seven faces' affinities 0.3 and 0.4 eV off on average, and up to 0.9 and 1.2; the surface energy is untested."}, "notes": ["The cut isn't flat, but goes round some atoms.", "The cut breaks 8.6 Si–O (1.62 Å) bonds per nm², for the two new faces together.", "The slab is bare and stoichiometric. A learned potential (PET-OMat) chose its cut and starting positions, from which r²SCAN relaxed it, with its middle held. A reconstruction may have been missed.", "The remaining notes are on the crystal's structure and ground state.", "In a wide-gap oxide of Ti, V, Nb, Ta, Mo or W, the gap in r²SCAN is typically 0 to 15% below the measured edge of absorption, by our tests."], "caution": "Some of these results are doubtful; see the notes after them.", "values": {"surface_energy_J_per_m2": 0.8, "ionisation_energy_eV": 8.49, "electron_affinity_eV": 4.62, "ionisation_energy_hse06_eV": 9.37, "electron_affinity_hse06_eV": 4.15, "gap_at_face_eV": 3.88, "tensile_surface_stress_averaged_over_directions_N_per_m": -1.3, "outer_atoms_move_out_from_slab_middle_A": {"O": -0.03}}, "structure": {"cell": {"a": 9.615, "b": 8.729, "c": 5.312, "beta": 109.93}, "sites": [["Ti", "4e", 0, 0.1083, 0.25], ["Si", "8f", 0.2017, 0.4164, 0.2499], ["O", "8f", 0.1166, 0.0697, 0.6332], ["O", "8f", 0.1397, 0.2422, 0.2226], ["O", "8f", 0.1419, 0.4931, 0.9574]], "relaxed_in": "r²SCAN", "starting_structure": "a calculated one from the Materials Project", "slab": {"atoms": 90, "thickness_A": 22.6, "surface_cell": {"a": 5.31, "b": 8.73, "gamma": 90.0}}}, "ground_state": {"method": "r²SCAN", "program": "dft", "energy_above_hull_meV_per_atom": 24, "magnetic_order": "none"}, "notes_on_the_results": {"notes": ["Relaxing forms new Si–O bonds of 1.63 Å in place of severed ones.", "It moves Si atoms by up to 1.1 Å, so the values are of a face that has rearranged, and may no longer end as it was cut.", "Another cut of this face gives 0.7 J/m², as the mean of its two sides."]}, "run_times": {"this_property": ["The learned potential PET-OMat, first guess at the structure, which DFT may not use (18 atoms): 9 s on 4 vCPUs (Intel Xeon).", "The learned potential PET-OMat, screening and relaxations of candidate slabs, 3 runs (at most 128 atoms): from 94 s (1 face) to 24 min (14 faces) on 16 vCPUs (Intel Xeon), summing to 29 min.", "r²SCAN relaxation in a fixed cell, 2 runs (cell with vacuum, 6 steps): 34 s (36 atoms, 12 k-points) and 53 s (54 atoms, 8 k-points) on 4 vCPUs.", "r²SCAN single point, 4 runs: from 7 s (18 atoms, 4×4×4 k-mesh) to 2.2 min (36 atoms, 16 k-points, cell with vacuum) on 4 vCPUs, summing to 4.3 min.", "r²SCAN relaxation in a fixed cell, 6 runs (cell with vacuum): from 17 s (54 atoms, 9 k-points, 6 steps) to 68 s (90 atoms, 8 k-points, 10 steps) on 16 vCPUs, summing to 3.4 min.", "r²SCAN single point, 9 runs (cell with vacuum): from 10 s (54 atoms, 4 k-points) to 48 s (90 atoms, 12 k-points) on 16 vCPUs (Intel Xeon), summing to 4.0 min.", "r²SCAN single point, 3 runs: from 23 s (18 atoms, 72 k-points) to 39 s (54 atoms, 6 k-points, cell with vacuum) on 4 vCPUs (Intel Xeon), summing to 92 s.", "r²SCAN single point with band energies, 4 runs (cell with vacuum): from 37 s (54 atoms, 16 k-points, bands at 29 k-points) to 95 s (90 atoms, 12 k-points, bands at 22 k-points) on 16 vCPUs (Intel Xeon), summing to 4.2 min.", "r²SCAN single point with band energies, 2 runs (18 atoms, bands at 1 k-point): 10 s (30 k-points) and 13 s (36 k-points) on 4 vCPUs (Intel Xeon).", "HSE06 single point with band energies (18 atoms, 30 k-points, bands at 3 k-points): 20 s on 16 vCPUs (AMD EPYC).", "HSE06 single point, 4 runs (cell with vacuum): from 24 s (36 atoms, 6 k-points) to 77 s (54 atoms, 6 k-points) on 16 vCPUs (Intel Xeon), summing to 3.2 min.", "Together these used 12 vCPU-hours.", "These runs were for 4 cuts of its faces together."]}}